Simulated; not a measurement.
{"step": "HCOOH* → HCO* + OH*", "covered_by": "tmm*, 3 in the cell, or 2.2 a nm²", "abbreviations": {"tmm": "trimethylenemethane, C4H6"}, "face": "Ru(10-15)", "about": "Part of a network of reactions for the thermal atomic layer deposition of Ru on itself. The slab was cut from the crystal at rev-vdW-DF2's lattice (a = 2.711, c = 4.276 Å), and is 7.2 Å thick, with its lowest 50% of atoms held. It has narrow (0001) terraces, between steps of both close-packed sorts. In rev-vdW-DF2's tests of this slab with Cl, CO and an adatom, a finer k-mesh than the energies' moved an energy of adsorption by up to 0.01 eV (0.6%), a wider cell (where the site was the same) by 0.01 eV (0.6%), and more held layers by 0.13 eV (7.0%), where the percentages are of those energies' mean size.", "method": "Plane-wave PAW DFT in our DFT code. rev-vdW-DF2 made the structures and vibrations, from starts that learned potentials proposed, and r²SCAN+rVV10, optB88-vdW and RPBE are single points on those structures. optB88-vdW is close kin to rev-vdW-DF2, so their agreement shows little. RPBE has no dispersion, so it binds large fragments too weakly, to the slab and to each other. A star marks what is adsorbed. Energies are electronic, with no zero-point energy unless they say so. PET-MAD ran with D3 dispersion. The slab is Ru80, with its lowest 40 atoms held, in a cell of 1.35 nm² by 22.5 Å, with a dipole correction. Its k-mesh is 2×2 shifted for structures and 3×3 for energies, which are extrapolated from a Gaussian smearing of 0.2 eV. Each energy had a search for lower electronic states. rev-vdW-DF2's also tested for a magnet, and the other methods have spin only where it found one. In a bond or a structure the slab's atoms are marked (s) and the layer's (l), and z is from the slab's highest atom under the layer alone. Atoms count as bonded within 1.22 times the sum of their covalent radii plus 0.1 Å, and hollows of different stacking aren't told apart. Wavenumbers are with the slab held still, so by the reduced mass the stretch of a bond to one of its atoms is too low, by up to about half where that atom is much the lighter. The layer is held still too, so the stretch of a heavy atom's bond to one of its light atoms can be several times too low. The layer's copies are spectators, and whatever the equation names is added to them. Every structure has that same count, which stay whole on the slab but are arranged anew, and its energy is taken against the layer alone, as its own search arranged it, which needn't be the lowest way. What is added can squeeze the spectators into the rest of a small cell, which can cost more than on a wide face at this coverage. Only a metal atom that is added, bare or in a complex, may bond to spectators, and not if one of its ligands is their like. Any other bond to one counts as another species, and so as another step. Whether such a layer would form, or last at a process's temperature, isn't tested here. Each reactant and product is at its lowest found, in a cell of its own with the whole layer.", "the_layer_alone_in_rev-vdW-DF2": {"copies_by_their_bonds": {"C to 1 Ru (×4)": 2, "C to 1 Ru (×3)": 1}}, "search": "The learned potential PET-MAD began 18 scans and 40 guesses with the bonds half made, tried tops in 64 further arrangements of the spectators, and refined the lowest. DFT tried 3 of its lowest paths, and a lower one may exist. Moves between sites, of the spectators too, are taken to be faster than the step.", "known_errors": ["Against 15 barriers of small molecules on Ru, Rh, Ir and NiAl, derived from measurements (three are those of functionals that match molecular beams, one of them RPBE), the mean absolute error was 0.41 eV (46% of the mean size) in rev-vdW-DF2, 0.50 (55%) in r²SCAN+rVV10, 0.35 (39%) in optB88-vdW and 0.16 (18%) in RPBE. On average rev-vdW-DF2 put the 7 from the gas 0.56 eV (77%) too low, the 5 splittings on the surface 0.29 eV (31%) too low and the 3 recombinations 0.28 eV (22%) too high. In rev-vdW-DF2, 29 differences between them of over 0.2 eV (0.87 on average) were 58% off, and 86% had the right sign. So rev-vdW-DF2 missed our pass mark (0.2 eV and 25%, with differences under 50% off and 85% right in sign). RPBE met it. Trends between faces are barely tested. No measured case had a halogen, a precursor or a large ligand, or was on Mo or a silicide.", "That check is of clean faces. Among spectators only two values were checked, water's binding among O on Ru and CO's barrier to burning among O on Rh (with 0.44 of a layer, against the measured 0.5), and the mean absolute error was 0.18 eV (20% of the mean size) in rev-vdW-DF2, 0.33 (37%) in r²SCAN+rVV10, 0.18 (21%) in optB88-vdW and 0.27 (30%) in RPBE. These are too few for a pass.", "A lower arrangement may exist. A fragment that is no step's reactant has seldom had such a start.", "Of 161 random states and tops on covered faces, a search twice as long from another seed found one lower by over 0.1 eV for 29 (18%), by 1.12 eV at most, and only a higher one for 25. It found one for 1 of the 2 that had none.", "In 14 random cases with no spin in the narrower cells, VASP's r²SCAN+rVV10 gave the saddles' heights over their two ends within 0.008 eV of this program's on average (1.0% of their mean size), and 0.04 eV at worst."], "outcome": "The top is a saddle that was converged on DFT's forces, with a negative curvature along its mode. DFT relaxations from its two sides gave the structures before and after it. Those could stop at 0.05 eV/Å, so either may be a shelf and no true minimum.", "top_above_the_reactants_eV": {"covered": {"rev-vdW-DF2": 0.56, "r²SCAN+rVV10": 0.63, "optB88-vdW": 0.45, "RPBE": 0.37, "range": "0.26 eV, 52% of their mean size (0.18 eV without RPBE)"}, "clean": {"rev-vdW-DF2": 0.44, "r²SCAN+rVV10": 0.48, "optB88-vdW": 0.39, "RPBE": 0.43}}, "top_above_the_free_molecule_eV": {"covered": {"rev-vdW-DF2": -0.72, "r²SCAN+rVV10": -0.91, "optB88-vdW": -0.84, "RPBE": -0.01, "range": "0.90 eV, 145% of their mean size (0.19 eV without RPBE)", "signs": "too near zero to tell"}, "clean": {"rev-vdW-DF2": -0.87, "r²SCAN+rVV10": -1.12, "optB88-vdW": -0.9, "RPBE": -0.1}}, "top_above_the_products_eV": {"covered": {"rev-vdW-DF2": 1.5, "r²SCAN+rVV10": 1.54, "optB88-vdW": 1.49, "RPBE": 1.59, "range": "0.10 eV, 7% of their mean size (0.05 eV without RPBE)"}, "clean": {"rev-vdW-DF2": 1.48, "r²SCAN+rVV10": 1.64, "optB88-vdW": 1.36, "RPBE": 1.17}}, "reaction_energy_eV": {"covered": {"rev-vdW-DF2": -0.94, "r²SCAN+rVV10": -0.91, "optB88-vdW": -1.04, "RPBE": -1.22, "range": "0.31 eV, 30% of their mean size (0.13 eV without RPBE)", "signs": "agree"}, "clean": {"rev-vdW-DF2": -1.05, "r²SCAN+rVV10": -1.16, "optB88-vdW": -0.97, "RPBE": -0.74}}, "rise_of_the_top_from_the_clean_face_eV": {"rev-vdW-DF2": 0.15, "r²SCAN+rVV10": 0.21, "optB88-vdW": 0.05, "RPBE": 0.09, "range": "0.16 eV, 128% of their mean size (0.16 eV without RPBE)", "signs": "agree"}, "rates": {"about": "By transition-state theory, at kT/h over the highest in free energy of the top and the two sides, with no tunnelling, diffusion or count of equivalent paths. Where two fragments meet, a constant is per site, and is to be multiplied by both coverages. The adsorbate's atoms vibrate harmonically on a rigid slab, with imaginary modes and those under 50 cm⁻¹ raised to that, which understates the entropy of what is loosely bound. They leave out the layer's own vibrations and the entropy of its arrangements.", "°C": [200, 300, 400], "forward": {"rev-vdW-DF2_zero_point_change_to_the_top_eV": -0.08, "rev-vdW-DF2_prefactor_over_the_top_at_300_°C_per_s": "1.0e+13", "log10_rate_constant_per_s": {"rev-vdW-DF2": [7.8, 8.8, 9.5], "r²SCAN+rVV10": [7.1, 8.2, 9.0], "optB88-vdW": [9.0, 9.8, 10.3], "RPBE": [9.8, 10.4, 10.9], "range": [2.7, 2.2, 1.9], "range_without_RPBE": [1.9, 1.6, 1.3]}}, "backward": {"rev-vdW-DF2_zero_point_change_to_the_top_eV": -0.01, "rev-vdW-DF2_prefactor_over_the_top_at_300_°C_per_s": "1.8e+13", "log10_rate_constant_per_s": {"rev-vdW-DF2": [-2.7, 0.1, 2.1], "r²SCAN+rVV10": [-3.1, -0.2, 1.9], "optB88-vdW": [-2.5, 0.3, 2.2], "RPBE": [-3.6, -0.6, 1.5], "range": [1.1, 0.9, 0.7], "range_without_RPBE": [0.6, 0.5, 0.3]}}, "from_the_gas": {"about": "Of an ideal gas that is trapped at every collision, and then either leaves or takes this step, on 15 sites a nm². It assumes a free way to where the path begins, which may be a ready hole in the layer, so the real chance may be orders of magnitude lower.", "collisions_per_site_and_s_at_10_Pa": [12000.0, 11000.0, 10000.0], "log10_chance_per_collision_if_the_way_in_is_free": {"rev-vdW-DF2": [0.0, 0.0, 0.0], "r²SCAN+rVV10": [0.0, 0.0, 0.0], "optB88-vdW": [0.0, 0.0, 0.0], "RPBE": [-3.6, -3.6, -3.5], "range": [3.6, 3.6, 3.5], "range_without_RPBE": [0.0, 0.0, 0.0]}}}, "in_rev-vdW-DF2": {"apart": {"HCOOH*": "O to 1 Ru (×2); C to 1 Ru", "HCO*": "C to 2 Ru; O to 2 Ru", "OH*": "O to 2 Ru"}, "along_the_path": {"before": {"eV_against_the_top_on_the_structures_mesh": -0.47, "parting_C2–O4_Å": 1.44, "bonded": "O to 1 Ru (×2); C to 1 Ru"}, "top": {"eV_against_the_top_on_the_structures_mesh": 0.0, "parting_C2–O4_Å": 2.12, "bonded": "O to 1 Ru (×2); C to 1 Ru"}, "after": {"eV_against_the_top_on_the_structures_mesh": -0.63, "parting_C2–O4_Å": 2.73, "bonded": "O to 1 Ru; C to 1 Ru; O to 2 Ru"}}, "at_the_top": {"bonds_to_the_slab_Å": {"O1–Ru(s)": [2.12], "C2–Ru(s)": [2.04], "O4–Ru(s)": [2.08]}, "own_bonds_Å": {"O1–C2": 1.26, "C2–H3": 1.11, "O4–H5": 0.98}, "bader_charge_e": -0.78, "bader_charges_e": {"O1": -1.09, "C2": 0.71, "H3": 0.07, "O4": -0.99, "H5": 0.51}, "work_function_eV": {"the_layer_alone": 4.24, "with_it": 4.4}, "wavenumbers_cm-1": "161i 80 95 202 280 346 360 423 529 722 821 1221 1396 2884 3551", "to_the_nearest_spectators_Å": ["H5–H(l) 2.38", "O1–H(l) 2.59", "O1–H(l) 3.98"], "structure_Å": "O1 0.00 0.00 1.97; C2 0.01 1.25 1.82; H3 0.25 1.87 2.71; O4 -1.86 2.25 1.73; H5 -2.60 1.66 1.48; Ru(s) -0.38 -0.57 -0.03; Ru(s) -0.58 2.14 0.09; H(l) -4.90 1.68 2.08; H(l) 1.15 -2.30 2.25; H(l) -2.93 -2.65 1.52"}}, "doubts": ["The barrier to getting through the layer from the gas has no estimate here, and may be what limits this step.", "Some of these results are doubtful; see the notes after them."], "notes_on_the_results": {"doubts": ["In rev-vdW-DF2 1 of 5 starts of HCOOH* didn't stay as they were. The lowest of those became COOH* + H*, 0.45 eV above the given state, which may be short-lived.", "In rev-vdW-DF2 1 of 5 starts of HCOOH* on the clean face didn't stay as they were. The lowest of those became COOH* + H*, 0.36 eV below the given state, which may be short-lived.", "The top is taken against the reactant's rearranged layer too."]}, "run_times": ["a search for a fragment's layers with the learned potential PET-MAD (160 atoms): 4,257 s on 16 vCPUs (AMD EPYC).", "anneals by molecular dynamics, and relaxations with a learned potential, and not DFT (110 atoms): 30 s on one shared H100.", "relaxations with a learned potential, and not DFT (110 atoms): 2 s on one shared H100.", "rev-vdW-DF2 relaxation of a slab in our DFT code, 5 runs (110 atoms): 142 to 441 s each on 16 vCPUs (AMD EPYC, Intel Xeon).", "rev-vdW-DF2 single point on a slab in our DFT code, with a search for lower electronic states, 6 runs (110 to 115 atoms): 35 to 593 s each on 16 vCPUs (AMD EPYC, Intel Xeon).", "a search for a fragment's poses with the learned potential PET-MAD (85 atoms): 499 s on 16 vCPUs (AMD EPYC).", "a search for a step's saddles with the learned potential PET-MAD, 2 runs (85 to 115 atoms): 779 to 1,365 s each on 16 vCPUs (AMD EPYC).", "a search for a fragment's poses among spectators with the learned potential PET-MAD (115 atoms): 485 s on 16 vCPUs (AMD EPYC).", "rev-vdW-DF2 search for a saddle and its ends in our DFT code, with the learned potential PET-MAD choosing the steps (115 atoms): 2,281 s on 16 vCPUs (Intel Xeon).", "r²SCAN+rVV10 single point on a slab in our DFT code, with a search for lower electronic states, 3 runs (110 to 115 atoms): 197 to 246 s each on 16 vCPUs (AMD EPYC).", "optB88-vdW single point on a slab in our DFT code, with a search for lower electronic states, 3 runs (110 to 115 atoms): 73 to 249 s each on 16 vCPUs (AMD EPYC, Intel Xeon).", "RPBE single point on a slab in our DFT code, with a search for lower electronic states, 3 runs (110 to 115 atoms): 63 to 180 s each on 16 vCPUs (AMD EPYC, Intel Xeon).", "rev-vdW-DF2 force constants of an adsorbate by finite differences in our DFT code (115 atoms): 2,170 s on 16 vCPUs (Intel Xeon)."]}